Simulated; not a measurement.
{"material": "amorphous SiO₂/largely crystalline HfO₂ with an oxide layer of 50% Sn and 50% Te", "family": "dipole layers between amorphous silica and largely crystalline hafnia", "design": {"dopant": "Sn", "codopant": "Te", "share": 50}, "added_cations_1e14_per_cm2": {"Sn": 3.63, "Te": 3.63}, "method": "Learned potentials made this structure. NEP89 quenched the two films, and PET-MAD relaxed them, and then, with every mass set to 25 u, melted the middle of the stack at 5000 K, held it at 3200 K for 4.5 ps, cooled it to 1400 K in 9 ps and then to 100 K, and relaxed it. r²SCAN at 500 eV (PAW, Γ point, dipole correction) then relaxed it for up to 12 steps, towards 0.12 eV/Å. Atoms tagged 0 stayed where the potentials put them, and those tagged 2 moved as one body. The undoped stacks' and crystalline oxides' values were calculated beforehand in the DFT code, with the same PAW files. A threshold shift is the vacuum step of a blank, which is the same stack with a layer of HfO₂, less this stack's.", "check_against_measurements": "This method missed its check: for six elements, differences between mean shifts were 0.32 V off, where 0.25 was allowed and predicting no change gives 0.44. That supports a large change's direction, and not its size. The other quantities are unchecked. No measured shift was compared for Sn. No measured shift was compared for Te.", "limits": "There is no silicon channel, gate metal or fixed charge, and the layer was put at the interface by hand. The potentials have no explicit long-range electrostatics. PET-MAD's energies favour large dipoles more than r²SCAN's do, so it probably exaggerates differences between layers. The slab's free faces can set its gap. The melt's height is fixed by an assumed volume for each oxide, which the added thickness mostly repeats.", "note": "This is one small glass. Its step scatters from glass to glass by 0.6 to 1.2 V, depending on the layer, so only the mean of many is a prediction. A state's shares are as the DFT code divides it among the atoms, and another division would give other shares.", "zero_of_the_shifts": "The blank only adds HfO₂ to HfO₂, which should shift nothing, yet its vacuum step lies 0.26 ± 0.05 V from that of the stack with no layer, for an unknown cause. So the zero of these shifts is unsure by about that much, and those from the blank were mostly more negative than the measured ones.", "threshold_shift_of_all_cells_V": {"mean": -0.39, "standard_error": 0.078, "cells": 126, "mean_from_the_stack_with_no_layer": -0.134}, "r2SCAN": {"vacuum_step_hafnia_less_silica_eV": -2.4, "slab_gap_eV": 3.149, "highest_filled_state_shares": {"O": 0.8, "Si": 0.01, "Hf": 0.04, "Sn": 0.0, "Te": 0.15}, "lowest_empty_state_shares": {"O": 0.45, "Si": 0.01, "Hf": 0.02, "Sn": 0.05, "Te": 0.47}, "threshold_shift_V": 0.829, "largest_force_left_eV_per_angstrom": 0.108, "dopants": {"Sn": {"effective_coordination_number": 4.88, "oxygen_bond_angstrom": 2.008, "share_of_its_oxygens_on_Si": 0.58, "share_of_its_oxygens_on_Hf": 0.37}, "Te": {"effective_coordination_number": 3.27, "oxygen_bond_angstrom": 1.913, "share_of_its_oxygens_on_Si": 0.17, "share_of_its_oxygens_on_Hf": 0.58}}, "Si_O_Si_bridges": 41, "oxygens_on_one_Si": 14, "O_O_bonds": 0}, "structure_from_the_learned_potentials": {"cell_angstrom": [10.5, 10.5, 30.0], "elements": "O Si Si O O Si Si O O Si O O O O O O Si Si O O O O O Si O O O O O Si O O Si Si Si O O O O O Si O Si O O Si O Si O O O O O O Si Si Si O Si O Si O O O O O Si Si Si O O O O O O O Hf O O Hf Hf O Hf O Hf O O Hf O O O Hf O O Hf O Hf O O Hf O O O O Hf O O O Hf Hf O O O Hf O Hf O Hf O O O Hf O Hf O Hf O O O Hf O O Hf O O Hf O Hf O O O Hf O O Sn O Te Te O Sn O Te O O O O O Sn O O O O Sn O O Te O O", "tags": "011101101001001000001100111100000101100011010011010001100011010011011000122121121211212112122221111211222212211222212111211221121211122122112122111111111111111111111111", "positions_angstrom": [[3.617, 1.126, 7.556], [4.83, 4.119, 14.265], [7.045, 7.506, 11.775], [5.486, 7.186, 11.425], [2.63, 7.328, 5.729], [9.067, 7.602, 15.637], [1.372, 1.577, 11.016], [6.095, 4.151, 5.966], [7.445, 7.3, 15.519], [1.507, 3.139, 6.352], [9.418, 0.23, 6.183], [1.588, 8.104, 9.993], [2.141, 4.634, 6.113], [0.182, 6.115, 6.175], [6.075, 2.97, 10.367], [10.441, 2.784, 6.02], [6.279, 2.517, 6.156], [1.749, 6.162, 6.505], [7.219, 9.412, 7.035], [8.988, 1.961, 8.106], [1.626, 7.802, 12.999], [9.699, 3.067, 14.362], [2.459, 2.173, 5.455], [8.832, 9.543, 7.136], [3.23, 4.284, 14.567], [3.985, 9.091, 10.685], [9.572, 4.765, 10.744], [10.069, 7.233, 11.479], [9.32, 8.074, 6.739], [2.61, 7.685, 8.825], [4.846, 8.746, 6.496], [6.202, 2.205, 7.755], [6.778, 5.261, 6.957], [7.018, 6.065, 14.54], [9.443, 6.507, 7.111], [5.223, 3.538, 12.813], [7.847, 3.311, 12.377], [1.699, 2.822, 7.947], [9.465, 6.393, 8.742], [7.808, 2.2, 5.704], [7.663, 0.203, 11.989], [7.278, 9.11, 11.939], [3.26, 8.761, 6.272], [7.798, 6.865, 10.52], [5.09, 1.649, 5.44], [9.194, 1.832, 6.481], [2.72, 1.784, 10.099], [0.139, 7.057, 12.988], [9.324, 9.931, 8.634], [6.349, 1.153, 12.254], [3.969, 6.852, 9.138], [2.619, 8.9, 7.75], [6.53, 4.688, 8.456], [0.227, 1.168, 9.958], [6.405, 2.769, 11.936], [3.077, 2.262, 8.583], [6.088, 8.315, 7.402], [6.265, 6.781, 6.912], [9.293, 6.286, 10.342], [5.388, 3.025, 15.358], [3.602, 1.123, 5.925], [0.88, 2.802, 11.924], [8.343, 5.433, 6.612], [1.749, 6.509, 8.113], [8.231, 0.76, 10.554], [0.198, 5.467, 13.379], [5.746, 3.326, 8.833], [9.286, 0.887, 9.327], [4.876, 7.855, 10.098], [5.972, 8.356, 9.035], [3.092, 10.142, 5.422], [4.138, 3.494, 8.683], [1.534, 0.91, 18.823], [0.372, 7.884, 22.554], [0.421, 9.635, 24.509], [9.469, 9.646, 20.782], [1.787, 9.634, 23.034], [1.672, 9.256, 15.884], [6.88, 0.88, 18.882], [7.036, 2.627, 23.053], [0.179, 7.98, 20.404], [5.624, 0.882, 22.564], [8.847, 1.355, 14.969], [4.233, 2.622, 20.875], [9.628, 4.378, 24.145], [9.759, 7.788, 14.16], [8.48, 9.631, 24.574], [0.114, 4.331, 20.362], [1.553, 4.241, 19.006], [8.147, 4.377, 22.766], [9.446, 0.419, 18.604], [7.036, 6.128, 23.052], [3.222, 9.632, 24.569], [8.482, 6.131, 24.574], [1.787, 2.633, 23.032], [6.795, 9.727, 20.959], [5.232, 7.844, 20.451], [4.112, 0.435, 15.033], [9.339, 4.479, 18.666], [7.039, 9.629, 23.048], [1.567, 9.646, 20.896], [4.312, 9.687, 20.671], [5.666, 2.627, 24.525], [5.62, 4.376, 22.566], [1.786, 6.134, 23.034], [2.902, 7.884, 22.75], [9.459, 6.075, 20.609], [8.15, 7.879, 22.761], [9.626, 7.88, 24.144], [5.479, 4.24, 20.424], [0.996, 4.138, 16.201], [5.622, 7.872, 22.566], [8.48, 2.627, 24.578], [9.628, 0.88, 24.143], [5.666, 6.125, 24.525], [2.925, 9.742, 19.189], [0.37, 4.382, 22.553], [5.483, 0.938, 20.471], [9.515, 2.531, 20.303], [6.763, 4.11, 18.857], [0.423, 2.633, 24.51], [2.833, 2.593, 19.408], [4.059, 4.147, 18.857], [4.369, 4.381, 24.147], [5.665, 9.629, 24.515], [2.916, 5.847, 19.113], [1.488, 6.249, 20.663], [2.904, 0.881, 22.748], [6.81, 2.582, 20.902], [4.369, 7.88, 24.147], [4.337, 5.958, 20.606], [6.83, 6.093, 20.806], [0.15, 0.799, 20.395], [2.9, 4.386, 22.75], [0.422, 6.131, 24.511], [7.941, 9.577, 19.327], [0.375, 0.887, 22.552], [4.37, 0.88, 24.145], [9.121, 7.884, 19.043], [1.474, 2.555, 20.927], [8.153, 0.879, 22.758], [8.085, 2.623, 18.832], [3.223, 2.632, 24.561], [3.223, 6.134, 24.566], [0.212, 9.984, 17.23], [9.168, 8.94, 16.52], [3.491, 9.152, 15.626], [5.357, 1.36, 16.264], [8.556, 2.695, 16.815], [2.205, 9.021, 11.553], [7.391, 6.609, 13.065], [8.082, 6.142, 19.181], [6.527, 8.101, 18.966], [7.846, 4.781, 14.978], [9.788, 6.317, 16.369], [4.013, 9.586, 17.338], [5.449, 5.604, 14.561], [9.467, 4.333, 16.042], [1.064, 8.748, 18.612], [8.712, 0.454, 13.203], [3.542, 7.795, 19.21], [4.059, 1.028, 18.952], [9.782, 3.847, 12.473], [6.925, 0.705, 15.546], [10.444, 0.809, 15.841], [2.019, 5.521, 15.465], [1.689, 0.313, 12.022], [2.911, 6.057, 17.041]]}, "structure_after_r2SCAN": {"cell_angstrom": [10.5, 10.5, 30.0], "elements": "O Si Si O O Si Si O O Si O O O O O O Si Si O O O O O Si O O O O O Si O O Si Si Si O O O O O Si O Si O O Si O Si O O O O O O Si Si Si O Si O Si O O O O O Si Si Si O O O O O O O Hf O O Hf Hf O Hf O Hf O O Hf O O O Hf O O Hf O Hf O O Hf O O O O Hf O O O Hf Hf O O O Hf O Hf O Hf O O O Hf O Hf O Hf O O O Hf O O Hf O O Hf O Hf O O O Hf O O Sn O Te Te O Sn O Te O O O O O Sn O O O O Sn O O Te O O", "tags": "011101101001001000001100111100000101100011010011010001100011010011011000122121121211212112122221111211222212211222212111211221121211122122112122111111111111111111111111", "positions_angstrom": [[3.617, 1.126, 7.556], [5.406, 3.883, 14.346], [7.088, 7.474, 11.788], [5.556, 7.097, 11.392], [2.63, 7.328, 5.729], [9.503, 7.352, 15.73], [1.446, 1.519, 10.976], [6.095, 4.151, 5.966], [7.881, 7.094, 15.682], [1.507, 3.139, 6.352], [9.418, 0.23, 6.183], [1.606, 8.14, 9.992], [2.141, 4.634, 6.113], [0.182, 6.115, 6.175], [6.124, 2.904, 10.339], [10.441, 2.784, 6.02], [6.279, 2.517, 6.156], [1.749, 6.162, 6.505], [7.219, 9.412, 7.035], [8.988, 1.961, 8.106], [1.851, 7.678, 12.948], [10.07, 2.834, 14.129], [2.459, 2.173, 5.455], [8.832, 9.543, 7.136], [3.837, 3.782, 14.788], [4.065, 9.045, 10.772], [9.841, 4.776, 10.659], [10.182, 7.202, 11.529], [9.32, 8.074, 6.739], [2.61, 7.685, 8.825], [4.846, 8.746, 6.496], [6.202, 2.205, 7.755], [6.778, 5.261, 6.957], [7.388, 5.988, 14.59], [9.443, 6.507, 7.111], [5.621, 3.603, 12.791], [8.149, 3.205, 12.126], [1.699, 2.822, 7.947], [9.465, 6.393, 8.742], [7.808, 2.2, 5.704], [7.771, 0.142, 11.906], [7.279, 9.084, 11.872], [3.26, 8.761, 6.272], [7.906, 6.748, 10.633], [5.09, 1.649, 5.44], [9.194, 1.832, 6.481], [2.773, 1.646, 10.044], [0.37, 6.95, 12.976], [9.324, 9.931, 8.634], [6.542, 1.147, 12.327], [3.969, 6.852, 9.138], [2.619, 8.9, 7.75], [6.53, 4.688, 8.456], [0.195, 1.183, 10.017], [6.652, 2.723, 11.85], [3.077, 2.262, 8.583], [6.088, 8.315, 7.402], [6.265, 6.781, 6.912], [9.421, 6.28, 10.346], [6.221, 2.721, 15.162], [3.602, 1.123, 5.925], [1.155, 2.832, 11.832], [8.343, 5.433, 6.612], [1.749, 6.509, 8.113], [8.164, 0.744, 10.448], [0.447, 5.358, 13.325], [5.746, 3.326, 8.833], [9.292, 0.889, 9.305], [4.908, 7.816, 10.104], [5.972, 8.356, 9.035], [3.092, 10.142, 5.422], [4.138, 3.494, 8.683], [2.341, 0.423, 18.379], [1.31, 7.387, 22.198], [1.359, 9.138, 24.153], [10.368, 9.198, 20.392], [2.725, 9.136, 22.678], [2.45, 9.078, 15.61], [7.664, 0.39, 18.514], [7.974, 2.129, 22.697], [1.052, 7.505, 20.074], [6.562, 0.384, 22.208], [9.396, 1.048, 14.734], [5.133, 2.127, 20.49], [10.566, 3.88, 23.789], [10.075, 7.648, 14.233], [9.418, 9.134, 24.218], [1.002, 3.82, 20.047], [2.415, 3.74, 18.673], [9.085, 3.879, 22.41], [10.241, 0.178, 18.348], [7.974, 5.63, 22.696], [4.16, 9.134, 24.212], [9.42, 5.634, 24.218], [2.725, 2.135, 22.675], [7.699, 9.227, 20.588], [6.134, 7.371, 20.089], [4.756, 0.319, 14.924], [10.168, 3.921, 18.404], [7.977, 9.131, 22.692], [2.469, 9.172, 20.54], [5.178, 9.18, 20.318], [6.604, 2.13, 24.169], [6.558, 3.879, 22.21], [2.724, 5.636, 22.678], [3.84, 7.386, 22.394], [10.366, 5.534, 20.308], [9.088, 7.381, 22.405], [10.564, 7.382, 23.788], [6.34, 3.753, 20.07], [1.427, 3.851, 15.939], [6.56, 7.375, 22.21], [9.418, 2.129, 24.222], [10.566, 0.383, 23.787], [6.604, 5.628, 24.169], [3.776, 9.209, 18.818], [1.308, 3.885, 22.197], [6.346, 0.405, 20.12], [10.4, 2.069, 20.119], [7.601, 3.612, 18.54], [1.361, 2.135, 24.154], [3.714, 2.109, 19.034], [4.91, 3.67, 18.475], [5.307, 3.883, 23.79], [6.603, 9.132, 24.159], [3.764, 5.367, 18.795], [2.394, 5.773, 20.331], [3.842, 0.384, 22.392], [7.726, 2.066, 20.538], [5.307, 7.382, 23.79], [5.239, 5.472, 20.248], [7.739, 5.61, 20.477], [1.028, 0.341, 20.081], [3.838, 3.888, 22.394], [1.36, 5.634, 24.155], [8.814, 9.098, 18.891], [1.313, 0.389, 22.196], [5.308, 0.382, 23.789], [9.922, 7.354, 18.873], [2.408, 2.029, 20.57], [9.091, 0.382, 22.402], [8.938, 2.104, 18.627], [4.161, 2.135, 24.205], [4.161, 5.637, 24.21], [1.02, 9.73, 16.968], [9.754, 8.654, 16.681], [4.24, 8.961, 15.228], [6.098, 1.105, 16.125], [9.104, 2.353, 16.522], [2.268, 9.005, 11.557], [7.397, 6.769, 13.193], [8.974, 5.611, 18.887], [7.363, 7.666, 18.592], [8.397, 4.744, 14.651], [10.221, 6.005, 16.345], [4.86, 9.055, 16.946], [5.886, 5.374, 14.818], [9.914, 4.063, 15.779], [1.839, 8.322, 18.264], [9.006, 0.28, 12.952], [4.422, 7.301, 18.857], [4.87, 0.492, 18.625], [10.028, 3.8, 12.336], [7.549, 0.285, 15.365], [11.0, 0.375, 15.498], [2.572, 5.135, 15.253], [1.708, 0.276, 12.02], [3.389, 5.738, 16.809]]}, "run_times": ["melt and quench of 2 cells with the learned potential PET-MAD, 64 runs (168 atoms): 2,907 to 5,144 s each on 4 vCPUs (AMD EPYC).", "r²SCAN relaxation, 128 runs (168 atoms): 144 to 926 s each on 16 vCPUs (AMD EPYC, Intel Xeon).", "HSE06 single point, 4 runs (168 atoms): 432 to 620 s each on 16 vCPUs (AMD EPYC)."]}